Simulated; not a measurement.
{"formula": "LuVO4", "space_group": "I4_1/a", "property": "electric field gradients and quadrupole couplings", "method": {"name": "r²SCAN", "program": "dft", "known_error": "In our tests on 74 crystals, 83 quadrupole couplings of various elements lay typically 10% from the measured ones, and within 25% four times in five, though small ones can be far off."}, "notes": ["The gradients are for atoms at rest. Vzz is the tensor's principal value of largest size. A coupling is the size of eQVzz/h, for the isotope's tabulated quadrupole moment Q (Stone, IAEA, INDC(NDS)-0833, 2021).", "Spin–orbit coupling is left out, which can move the gradients at and beside Lu. In our tests it moved some heavy elements' by next to nothing, and Bi's in Bi₂Se₃ by over half.", "The remaining notes are on the crystal's structure and ground state.", "A real form can lie above another if it is made at high pressure or temperature. DFT can also misrank two forms, as r²SCAN puts rutile above anatase, and hcp Co above bcc.", "In our tests on thirteen oxides of pentavalent V, the gap in r²SCAN was from 13% narrower than the measured one to 30% wider, and more often wider."], "values": {"sites": {"Lu": {"Vzz_1e21_V_per_m2": -6.83, "asymmetry": 0.0, "isotope": "175Lu", "quadrupole_coupling_size_MHz": 577, "highest_NQR_line_MHz": 124}, "V": {"Vzz_1e21_V_per_m2": 5.56, "asymmetry": 0.0, "Vzz_axis": "along c", "isotope": "51V", "quadrupole_coupling_size_MHz": 7.0, "highest_NQR_line_MHz": 1.5}, "O": {"Vzz_1e21_V_per_m2": 3.19, "asymmetry": 0.65, "isotope": "17O", "quadrupole_coupling_size_MHz": 1.97, "highest_NQR_line_MHz": 0.554}}}, "structure": {"origin_choice": 2, "cell": {"a": 4.97, "c": 10.992}, "sites": [["Lu", "4a", 0, 0.25, 0.125], ["V", "4b", 0, 0.25, 0.625], ["O", "16f", 0.1502, 0.006, 0.2938]], "relaxed_in": "r²SCAN", "starting_structure": "a calculated one from the Materials Project"}, "ground_state": {"method": "r²SCAN", "program": "dft", "energy_above_hull_meV_per_atom": 21, "magnetic_order": "none"}, "notes_on_the_results": {"notes": ["By Löwdin's projections, V's d orbitals hold 3.21 electrons, and dxy + dx²−y² − (dxz + dyz)/2 − dz² is +0.09, with z along the axis of Vzz. These counts move charge from anions to cations, so they compare only between sites with like neighbours, and to about 0.03 electron. A positive imbalance makes Vzz more positive, but uneven p orbitals, which aren't counted, often outweigh it.", "The remaining notes are on the crystal's structure and ground state.", "The crystal lies 21 meV per atom above another structure of this formula, a measured one (COD 9013518) in space group I4_1/amd."]}, "run_times": {"this_property": ["r²SCAN single point with electric field gradients (12 atoms, 288 k-points): 12 s on 4 vCPUs (AMD EPYC).", "r²SCAN single point (12 atoms, 288 k-points): 28 s on 4 vCPUs (Intel Xeon).", "Together these used 2.7 vCPU-minutes."]}}